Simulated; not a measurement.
{"formula": "GdZnInTe3", "space_group": "Cmcm", "property": "Bader charges", "method": {"name": "r²SCAN+rVV10, with Bader's analysis of the density", "program": "our DFT code", "known_error": "In our tests on over 100 crystals, our DFT code's and VASP's mean charges of an element differed by 0.01 e in the median, and by about 0.3 e at most, in perchlorates, where our DFT code's match a calculation with all the electrons."}, "notes": ["A Bader charge is not an oxidation state: in a salt it's usually smaller, and in an alloy it also counts how the atoms share the space.", "Our own script averages the atoms' charges, and gives any maximum of the density on a bond between two like atoms of a non-metal or metalloid to those atoms.", "The values leave out spin–orbit coupling.", "The remaining notes are on the crystal's structure and ground state.", "Without spin–orbit coupling, a narrow gap in r²SCAN+rVV10 of a compound of Sb, Te, Hg or Tl can be too wide as well as too narrow.", "r²SCAN+rVV10 can choose the wrong magnetic order, or give one to a crystal that really has none."], "values": {"mean_charges_e": {"Gd": 1.72, "Zn": 0.47, "In": 0.59, "Te": -0.93}, "mean_basin_volumes_Å3": {"Gd": 18.5, "Zn": 16.1, "In": 29.3, "Te": 41.1}}, "structure": {"cell": {"a": 4.328, "b": 15.018, "c": 11.516}, "sites": [["Gd", "4a", 0, 0, 0], ["Zn", "4c", 0, 0.4657, 0.25], ["In", "4c", 0, 0.7566, 0.25], ["Te", "4c", 0, 0.0763, 0.25], ["Te", "8f", 0, 0.3612, 0.0649]], "relaxed_in": "r²SCAN+rVV10", "starting_structure": "a calculated one from the Open Quantum Materials Database"}, "ground_state": {"method": "r²SCAN+rVV10", "program": "our DFT code", "energy_above_hull_meV_per_atom": 38, "magnetic_order": "antiferromagnetic"}, "run_times": {"this_property": ["Our DFT code, r²SCAN+rVV10 single point with Bader charges (24 atoms, 72 k-points, spin-polarised): 2.4 min on 16 vCPUs (Intel Xeon)."]}}